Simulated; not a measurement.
{"formula": "Sc2Pt2In", "space_group": "P4/mbm", "property": "surface energy and work function", "of": {"face": "(1 0 0)", "terminations": ["In, with Pt at 1.00 Å beneath it as cut", "Pt, with Sc at 0.24 Å beneath it as cut"]}, "method": {"name": "r²SCAN on a slab", "program": "dft", "known_error": "In our r²SCAN tests, work functions were 0.2 eV too low on average and up to 0.7 (37 faces of 16 crystals), and five elements' mean surface energies within 21% of measurement; compounds' are untested."}, "notes": ["The surface stress is rough: in our test on one face of a metal, it went from 0.8 to 1.9 N/m with the mesh and the thickness.", "The slab's two sides differ, so its energy and stress are their means, and any pair of numbers is in the order of the terminations.", "The slab is bare and stoichiometric. A learned potential (PET-OMat) chose its cut and starting positions, from which r²SCAN relaxed it, with its middle held. A reconstruction may have been missed, and no other thickness was tried.", "The values leave out spin–orbit coupling."], "values": {"mean_surface_energy_J_per_m2": 1.47, "work_function_eV": [4.24, 4.01], "mean_tensile_surface_stress_averaged_over_directions_N_per_m": 1.4, "outer_atoms_move_out_from_slab_middle_A": [{"In": -0.12}, {"Pt": 0.08}]}, "structure": {"cell": {"a": 7.553, "c": 3.336}, "sites": [["Sc", "4g", 0.165, 0.665, 0], ["Pt", "4h", 0.3673, 0.8673, 0.5], ["In", "2b", 0, 0, 0.5]], "relaxed_in": "r²SCAN", "starting_structure": "a calculated one from the Alexandria database", "slab": {"atoms": 20, "thickness_A": 15.1, "surface_cell": {"a": 3.34, "b": 7.55, "gamma": 90.0}}}, "ground_state": {"method": "r²SCAN", "program": "dft", "energy_above_hull_meV_per_atom": 1, "magnetic_order": "none"}, "notes_on_the_results": {"notes": ["The cut breaks 15.9 Sc–In (3.28 Å), 15.9 Sc–Pt (2.81 Å), 7.9 Pt–In (2.95 Å), 4.0 Pt–Pt (2.83 Å) and 4.0 Sc–Sc (3.53 Å) bonds per nm², for the two new faces together.", "Another cut of this face gives 1.46 J/m²."]}, "run_times": {"this_property": ["The learned potential PET-OMat, first guess at the structure, which DFT may not use (10 atoms): 10 s on 4 vCPUs (AMD EPYC).", "The learned potential PET-OMat, screening and relaxations of candidate slabs, 3 runs (at most 112 atoms): from 51 s (1 face) to 3.5 min (9 faces) on 16 vCPUs, summing to 5.3 min.", "r²SCAN relaxation in a fixed cell, 5 runs (cell with vacuum): from 81 s (20 atoms, 55 k-points, 5 steps) to 1.8 min (30 atoms, 44 k-points, 6 steps) on 16 vCPUs, summing to 7.4 min.", "r²SCAN single point, 9 runs: from 29 s (10 atoms, 1,224 k-points) to 2.9 min (20 atoms, 136 k-points, cell with vacuum) on 16 vCPUs (Intel Xeon), summing to 13 min.", "Together these used 6.9 vCPU-hours.", "These runs were for 5 cuts of its faces together."]}}